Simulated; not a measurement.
{"material": "amorphous Al₆₈Hf₂₇La₅ oxide", "family": "amorphous high-κ oxides", "design": {"base": "Al", "second": "La", "second_percent": 5, "third": "Hf", "third_percent": 27, "fourth": null, "fourth_percent": 0, "nitrogen": 0}, "nominal_atomic_percent": {"Al": 25.81, "Hf": 10.25, "La": 1.9, "O": 62.05}, "method": "One cell of this glass, which learned potentials quenched from the melt and DFT then relaxed. One cell's values scatter about the glass's. Springs kept the hot anions from pairing. So fast a quench leaves more disorder than a real glass has, and the composition may really crystallise or unmix. VASP then calculated the cells in r²SCAN+rVV10 at one k-point, without spin. A cell counts as relaxed if no force is over 0.15 eV/Å. A learned potential proposes how the ions follow a strain or a field, and directions in which it slides are pinned. That can leave one cell's modulus a fifth too high. The moduli are Voigt's averages, an upper bound. Neighbours are counted within 1.32 times the cation's usual distance to its three nearest anions, and their means are over the cations. The mean bond length averages each kind of bond's median. The formation energy is from the elements' crystals and molecules, whose runs had their own cutoff and k-meshes, with no correction. The electrons' responses are plain r²SCAN's. The spectrum is of independent electrons on a finer mesh, with the empty bands raised by HSE06's shift. Tauc's line is fitted where α is 30,000 to 200,000 per cm, and no gap is given where it ends well below the cells' lowest transitions. The index is at 633 nm, from ε∞ in a finite field, with that spectrum's dispersion.", "check_against_measurements": {"summary": "Against measurements on dense films and bulk glasses of oxides and oxynitrides, this method's mean error, and its root-mean-square error in a change, were: density 1% low and 5% (45 cases); Young's modulus 18% low and 21% (29 cases); index 1% high and 3% (34 cases); dielectric constant κ 3% low and 37% (76 cases); Tauc gap 13% low and 23% (31 cases, and 1 with no value). Over amorphous materials of all sorts, they were 1% high and 2% for 50 bond lengths, and 1% high and 13% for 53 coordination numbers. No formation energy or thermal conductivity was compared.", "properties": {"density": {"bar": "met", "least_change_taken_as_resolved": "12%"}, "Young's modulus": {"bar": "missed, with an error in a change of 21% (23% among films), against a bar of 11% and 64% for predicting no change", "least_change_taken_as_resolved": "26%"}, "refractive index": {"bar": "missed, with an error in a change of 4.1% among films, against a bar of 3.5% and 19% for predicting no change", "least_change_taken_as_resolved": "7%"}, "dielectric constant κ": {"bar": "missed, with an error in a change of 37% (45% among films), against a bar of 15% and 90% for predicting no change", "least_change_taken_as_resolved": "57%"}, "Tauc gap": {"bar": "missed, with an error in a change of 23%, against a bar of 9% and 39% for predicting no change", "least_change_taken_as_resolved": "26%"}, "mean bond length": {"bar": "missed, with an error in a change of 2.7% among films, against a bar of 2% and 22% for predicting no change", "least_change_taken_as_resolved": "4%"}, "mean coordination number": {"bar": "missed, with an error in a change of 13% (15% among films), against a bar of 10% and 69% for predicting no change", "least_change_taken_as_resolved": "17%"}}}, "atoms_in_the_cell": {"Al": 26, "Hf": 11, "La": 2, "O": 64}, "density_g_per_cm3": 5.669, "youngs_modulus_gpa": 168.8, "mean_coordination": 5.231, "mean_bond_length_angstrom": 1.956, "formation_energy_ev_per_atom": -3.409, "bulk_modulus_gpa": 143.785, "shear_modulus_gpa": 64.707, "failures": [], "structure_from_the_learned_potential": {"cubic_cell_side_angstrom": 10.518, "positions_angstrom": {"Al": [[8.725, 6.482, 3.156], [7.169, 0.059, 5.974], [2.484, 5.929, 9.22], [1.081, 4.079, 5.089], [8.202, 6.553, 8.129], [9.71, 8.457, 6.257], [5.347, 4.267, 0.001], [2.183, 2.793, 8.627], [0.185, 9.094, 9.14], [5.377, 1.19, 3.421], [0.35, 6.731, 4.56], [5.815, 8.201, 9.783], [7.943, 2.11, 3.866], [6.845, 6.126, 1.316], [3.308, 5.752, 1.293], [0.749, 4.782, 2.275], [0.214, 1.381, 9.734], [5.687, 1.309, 0.426], [8.644, 4.504, 5.856], [10.397, 4.002, 8.2], [7.674, 0.531, 9.092], [6.721, 7.677, 5.434], [5.84, 4.392, 3.112], [10.323, 1.934, 2.57], [3.914, 2.99, 5.037], [9.025, 9.681, 3.912]], "Hf": [[2.087, 7.872, 7.122], [3.861, 6.503, 4.305], [8.579, 8.931, 0.435], [5.377, 5.425, 7.55], [5.306, 2.139, 7.676], [3.359, 10.401, 9.439], [10.345, 6.498, 10.485], [2.849, 2.275, 1.585], [8.646, 3.225, 0.478], [3.955, 9.979, 5.616], [6.281, 9.08, 2.77]], "La": [[0.523, 0.998, 5.932], [2.287, 9.561, 2.591]], "O": [[9.131, 7.821, 9.197], [6.309, 2.748, 3.365], [7.323, 1.735, 10.361], [9.583, 5.495, 8.82], [7.537, 5.122, 7.127], [2.452, 4.3, 1.956], [3.851, 2.107, 3.407], [8.818, 9.984, 5.764], [5.247, 0.781, 9.325], [9.603, 0.898, 3.835], [0.357, 9.339, 7.328], [5.644, 3.738, 8.838], [3.423, 6.391, 7.72], [1.349, 10.388, 9.603], [3.483, 0.368, 0.937], [6.449, 6.808, 8.854], [3.97, 5.369, 10.095], [0.039, 8.581, 0.501], [8.316, 9.667, 2.233], [1.798, 5.637, 4.648], [8.162, 7.614, 6.645], [5.515, 6.464, 5.897], [0.416, 7.087, 6.304], [10.137, 4.634, 0.9], [0.748, 2.011, 7.984], [5.495, 7.566, 3.778], [8.553, 6.917, 1.255], [7.0, 0.51, 4.236], [10.05, 1.674, 0.835], [8.689, 2.822, 2.454], [3.087, 8.045, 5.319], [5.144, 5.286, 1.671], [1.426, 1.16, 2.463], [0.426, 3.503, 3.502], [4.162, 8.635, 9.788], [1.767, 6.14, 0.385], [10.335, 4.09, 6.406], [0.056, 6.38, 2.777], [9.487, 2.865, 9.217], [4.448, 4.563, 4.168], [2.231, 2.899, 5.581], [1.276, 7.43, 8.935], [10.386, 8.551, 4.379], [5.998, 9.254, 5.97], [4.7, 3.761, 6.544], [3.411, 1.729, 8.085], [7.106, 4.674, 0.309], [7.855, 8.07, 3.97], [6.268, 7.87, 1.037], [7.116, 0.998, 7.467], [9.232, 5.796, 4.736], [5.983, 0.418, 1.868], [4.775, 2.779, 0.763], [8.19, 2.921, 5.356], [7.252, 5.494, 2.962], [3.174, 7.063, 2.509], [1.887, 2.357, 10.291], [3.166, 9.591, 7.452], [9.357, 10.495, 9.43], [4.573, 9.987, 3.609], [2.207, 10.477, 4.846], [7.034, 9.488, 9.686], [4.839, 1.358, 5.706], [1.63, 4.467, 8.554]]}}, "structure_relaxed_by_dft": {"cubic_cell_side_angstrom": 10.513, "positions_angstrom": {"Al": [[8.721, 6.486, 3.157], [7.164, 0.059, 5.968], [2.481, 5.943, 9.215], [1.073, 4.064, 5.085], [8.19, 6.55, 8.136], [9.698, 8.45, 6.267], [5.344, 4.261, 0.005], [2.189, 2.817, 8.63], [0.185, 9.095, 9.141], [5.366, 1.17, 3.394], [0.357, 6.73, 4.566], [5.809, 8.2, 9.792], [7.923, 2.111, 3.855], [6.848, 6.126, 1.309], [3.316, 5.75, 1.295], [0.759, 4.793, 2.267], [0.212, 1.393, 9.727], [5.685, 1.299, 0.415], [8.616, 4.513, 5.849], [10.386, 3.986, 8.183], [7.66, 0.528, 9.088], [6.717, 7.658, 5.431], [5.848, 4.379, 3.101], [10.315, 1.942, 2.574], [3.916, 2.977, 5.04], [9.035, 9.683, 3.92]], "Hf": [[2.089, 7.884, 7.119], [3.875, 6.478, 4.326], [8.588, 8.943, 0.441], [5.363, 5.423, 7.567], [5.319, 2.149, 7.67], [3.358, 10.415, 9.418], [10.34, 6.495, 10.472], [2.845, 2.263, 1.589], [8.641, 3.228, 0.479], [3.973, 9.961, 5.604], [6.292, 9.069, 2.78]], "La": [[0.563, 0.968, 5.945], [2.25, 9.524, 2.582]], "O": [[9.134, 7.819, 9.2], [6.295, 2.721, 3.294], [7.319, 1.734, 10.357], [9.572, 5.488, 8.81], [7.522, 5.128, 7.131], [2.459, 4.294, 1.951], [3.842, 2.085, 3.411], [8.812, 9.974, 5.762], [5.259, 0.767, 9.306], [9.589, 0.92, 3.857], [0.354, 9.337, 7.329], [5.656, 3.738, 8.84], [3.418, 6.398, 7.714], [1.345, 10.395, 9.587], [3.473, 0.362, 0.926], [6.446, 6.805, 8.868], [3.969, 5.364, 10.078], [0.053, 8.588, 0.503], [8.335, 9.668, 2.248], [1.802, 5.628, 4.661], [8.151, 7.61, 6.651], [5.505, 6.451, 5.9], [0.415, 7.091, 6.308], [10.139, 4.638, 0.896], [0.756, 2.038, 7.98], [5.503, 7.549, 3.781], [8.555, 6.924, 1.262], [6.986, 0.502, 4.226], [10.041, 1.674, 0.837], [8.683, 2.831, 2.453], [3.105, 8.029, 5.331], [5.143, 5.273, 1.664], [1.415, 1.159, 2.464], [0.428, 3.509, 3.488], [4.153, 8.633, 9.758], [1.775, 6.151, 0.396], [10.306, 4.063, 6.384], [0.063, 6.384, 2.782], [9.481, 2.856, 9.213], [4.459, 4.537, 4.163], [2.228, 2.887, 5.58], [1.277, 7.43, 8.936], [10.401, 8.556, 4.375], [5.998, 9.242, 5.965], [4.689, 3.768, 6.549], [3.421, 1.749, 8.108], [7.105, 4.672, 0.302], [7.861, 8.068, 3.976], [6.267, 7.865, 1.043], [7.115, 0.994, 7.459], [9.229, 5.797, 4.737], [5.971, 0.385, 1.843], [4.763, 2.764, 0.747], [8.074, 2.966, 5.336], [7.251, 5.49, 2.955], [3.192, 7.056, 2.519], [1.877, 2.366, 10.29], [3.151, 9.625, 7.436], [9.35, 10.497, 9.419], [4.574, 9.967, 3.603], [2.215, 10.442, 4.831], [7.033, 9.477, 9.687], [4.836, 1.355, 5.716], [1.62, 4.484, 8.547]]}}, "run_times": ["melt and quench on the learned potential PET-MAD-S 1.6 (with VASP's single points, to correct its pressure), 6 runs (100 to 103 atoms): 7,038 to 7,740 s each on 4 vCPUs (AMD EPYC).", "r²SCAN+rVV10 relaxation in VASP, 6 runs (100 to 103 atoms): 276 to 855 s each on 16 vCPUs (AMD EPYC, Intel Xeon).", "r²SCAN response to a field in VASP, 4 runs (100 to 103 atoms): 744 to 2,358 s each on 16 vCPUs (AMD EPYC, Intel Xeon).", "r²SCAN+rVV10 force constants in VASP, 4 runs (100 to 103 atoms): 544 to 858 s each on 16 vCPUs (AMD EPYC).", "r²SCAN+rVV10 elastic constants in VASP, 6 runs (100 to 103 atoms): 715 to 1,342 s each on 16 vCPUs (AMD EPYC).", "HSE06 levels in VASP, 4 runs (100 to 103 atoms): 125 to 291 s each on 16 vCPUs (AMD EPYC, Intel Xeon).", "r²SCAN optical spectrum in VASP, 4 runs (100 to 103 atoms): 543 to 731 s each on 16 vCPUs (AMD EPYC)."]}